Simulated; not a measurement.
{"formula": "CdPuF5", "space_group": "C2/c", "property": "Bader charges", "method": {"name": "r²SCAN+U (U = 1 eV on Pu), with Bader's analysis of the density", "program": "our DFT code", "known_error": "In our tests on over 100 crystals, our DFT code's and VASP's mean charges of an element differed by 0.01 e in the median, and by about 0.3 e at most, in perchlorates, where our DFT code's match a calculation with all the electrons."}, "notes": ["A Bader charge is not an oxidation state: in a salt it's usually smaller, and in an alloy it also counts how the atoms share the space.", "Our own script averages the atoms' charges, and gives any maximum of the density on a bond between two like atoms of a non-metal or metalloid to those atoms.", "The values leave out spin–orbit coupling.", "The remaining notes are on the crystal's structure and ground state.", "With spin–orbit coupling a gap in r²SCAN+U is usually too narrow, so it needn't be nearer the real one than the gap without.", "r²SCAN+U can choose the wrong magnetic order, or give one to a crystal that really has none."], "caution": "The crystal's structure or ground state is in some doubt; see the notes after the results.", "structure": {"cell": {"a": 9.643, "b": 7.142, "c": 8.073, "beta": 114.33}, "sites": [["Cd", "4a", 0, 0, 0], ["Pu", "4e", 0, 0.4559, 0.25], ["F", "4e", 0, 0.123, 0.25], ["F", "8f", 0.0081, 0.319, 0.97], ["F", "8f", 0.2464, 0.0237, 0.6291]], "relaxed_in": "r²SCAN+U (U = 1 eV on Pu)", "starting_structure": "a calculated one from the Alexandria database"}, "values": {"mean_charges_e": {"Cd": 1.53, "Pu": 2.35, "F": -0.78}, "mean_basin_volumes_Å3": {"Cd": 14.9, "Pu": 19.0, "F": 17.1}}, "ground_state": {"method": "r²SCAN+U", "program": "our DFT code", "energy_above_hull_meV_per_atom": 127, "magnetic_order": "ferromagnetic", "kind_of_order_is_decided_in_this_method": false}, "notes_on_the_results": {"notes": ["The basins leave out 6% of the cell, where the density is under 0.001 electrons per bohr³.", "The remaining notes are on the crystal's structure and ground state.", "The ground state's moments on plutonium are the spins alone, without the orbital moments that spin–orbit coupling brings. The real moments on plutonium, and their order, may be quite different, or they may vanish.", "The magnetic order is undecided, since the lowest states are too close to rank with confidence.", "The gap depends on the order: in r²SCAN+U and on the same k-points, another state, with opposed spins and no net moment, has a gap that is 0.11 eV wider."]}, "run_times": {"this_property": ["Our DFT code, r²SCAN+U single point with Bader charges (14 atoms, 144 k-points, spin-polarised): 34 s on 16 vCPUs (Intel Xeon)."]}}